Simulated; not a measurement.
{"formula": "Tl2ThI4Br2", "space_group": "C2/m", "property": "spin–orbit splittings at the band edges", "method": {"name": "r²SCAN with spin–orbit coupling", "program": "dft", "known_error": "In our tests on 11 semiconductors with no atom heavier than tellurium, r²SCAN's split-off energies were typically 5% under the measured ones (in Carrier and Wei, arXiv:cond-mat/0403409), while its gaps are usually too narrow, and its spin splittings have had only one test against measurement (Sakano et al., arXiv:1205.3005)."}, "notes": ["The bands, and so the gap, were made self-consistent with spin–orbit coupling, with no atom moved.", "The crystal has an inversion, which with time reversal keeps every level twofold, so no band's spins are split.", "Coordinates of k are in the reciprocal axes of the conventional cell.", "The remaining notes are on the crystal's structure and ground state.", "Without spin–orbit coupling, the gap in r²SCAN+rVV10 of a halide of Tl or Pb is typically about 10% too narrow.", "With spin–orbit coupling a gap in r²SCAN+rVV10 is usually too narrow, so it needn't be nearer the real one than the gap without."], "values": {"r²SCAN_gap_without_the_coupling_eV": 3.15, "r²SCAN_gap_with_the_coupling_eV": 2.76, "valence_top_at": "near k = (0.42, 0, −0.04)", "conduction_bottom_at": "zone-boundary point k = (1, 0, 0)", "valence_spin_splitting_meV": 0, "valence_spin_splitting_coefficient_α_eV_Å": 0, "conduction_spin_splitting_meV": 0, "conduction_spin_splitting_coefficient_α_eV_Å": 0}, "structure": {"cell": {"a": 13.425, "b": 8.23, "c": 8.213, "beta": 126.2}, "sites": [["Tl", "4i", 0.2387, 0, 0.728], ["Th", "2a", 0, 0, 0], ["I", "8j", 0.0531, 0.2591, 0.3115], ["Br", "4i", 0.2499, 0, 0.1509]], "relaxed_in": "r²SCAN+rVV10", "starting_structure": "a calculated one from the Alexandria database"}, "ground_state": {"method": "r²SCAN+rVV10", "program": "dft", "energy_above_hull_meV_per_atom": 41, "magnetic_order": "none"}, "notes_on_the_results": {"notes": ["Without the coupling, neither edge is a threefold level that lies clear of the other bands, so no split-off energy is given."]}, "run_times": {"this_property": ["r²SCAN single point, 2 runs (9 atoms): 17 s (3×3×3 k-mesh) and 20 s (5×5×5 k-mesh) on 4 vCPUs.", "r²SCAN single point with band energies (9 atoms, 3×3×3 k-mesh, bands at 73 k-points): 15 s on 16 vCPUs (Intel Xeon).", "r²SCAN single point with band energies (9 atoms, 3×3×3 k-mesh, bands at 20 k-points): 30 s on 4 vCPUs (Intel Xeon).", "r²SCAN+SOC single point with band energies (9 atoms, 3×3×3 k-mesh, with a search for the band edges over many further k-points): 13 s on 16 vCPUs (AMD EPYC).", "Together these used 12 vCPU-minutes."]}}